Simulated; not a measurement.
{"formula": "SrMoO4", "space_group": "I4_1/a", "property": "point defect", "of": {"defect": "Nb on Mo's site"}, "method": {"name": "r²SCAN supercell at one k-point, searched from several starting structures in PBEsol, relaxed in VASP, given its energies by single points in our DFT code, corrected for its size, and set against HSE06's band edges", "program": "VASP 6.6.1 for the supercells' structures, with our DFT code for their energies, our DFT code for the band edges and the permittivity, and pydefect 0.10.1 for the correction", "known_error": "Twenty-four acceptors' levels were 0.26 eV from measured ones on average, and mostly too deep, and localised holes were up to 0.8 eV too deep; formation energies were 0.5 eV off for Schottky and Frenkel pairs, nearly all in halides, and a like calculation of neutral oxygen vacancies was 0.8 eV off. All those tests but the oxygen vacancies' had VASP's energies for the supercells, and not our DFT code's. The cells weren't relaxed again in our DFT code, which would usually change the energies only slightly. A capture's relaxation and emission peak are more sensitive to that."}, "notes": ["Charges from +3 to −1 were calculated, in a supercell of 60 atoms whose images lie 10.4 Å apart. There, at one mean-value k-point, away from Γ, VASP relaxed 16 defect structures with PBEsol, and then, with r²SCAN, the best at each charge that the defect held. A relaxation stops, often at its first step in the second functional, once it is predicted to gain under 4 meV more in the first or 8 meV in the second, and that gain is counted. One that runs out of steps may have up to 50 meV left. The size correction (after Kumagai and Oba) uses a static permittivity of 7.9 to 9.9 by axis.", "Where Nb has a partly filled d or f shell, its levels are less sure, since r²SCAN misplaces such a shell.", "This Nb has no valence electron left to give once the defect's charge is −1, so at +1 the further holes are on the host's atoms, some of which may have formed a new bond. Only the nearest neighbours are listed, so longer bonds may be left out. In such a compound of Mo, HSE06's gap may be too wide as well as too narrow, and the levels' depths err with it. The edges' error also passes into the formation energies of charged states, and of those with a shallow or localised carrier.", "The remaining notes are on the crystal's structure and ground state.", "In a wide-gap oxide of Ti, V, Nb, Ta, Mo or W, the gap in r²SCAN is typically 0 to 15% below the measured edge of absorption, by our tests."], "caution": "Some of these results are doubtful; see the notes after them.", "structure": {"origin_choice": 2, "cell": {"a": 5.411, "c": 11.984}, "sites": [["Sr", "4a", 0, 0.25, 0.125], ["Mo", "4b", 0, 0.25, 0.625], ["O", "16f", 0.1379, 0.0137, 0.7065]], "relaxed_in": "r²SCAN", "starting_structure": "a measured one from the Crystallography Open Database"}, "values": {"host_band_gap_eV": 5.25, "stable_charges": [1, 0, -1], "further_charges_may_be_stable": true, "transition_levels": [{"charges": "+1/0", "above_valence_band_eV": null, "below_conduction_band_eV": null}, {"charges": "0/-1", "above_valence_band_eV": 1.72, "below_conduction_band_eV": 3.52, "kind": "hole localised at the defect"}], "formation_energy_with_fermi_level_at_valence_band_top_eV": {"+1": null, "0": 1.77, "-1": 3.5}, "formation_energy_with_fermi_level_in_mid_gap_eV": 0.87, "growth_for_these_energies": {"favours_the_defect": "most", "chemical_potentials_from_elements_at_0_K_eV": {"Nb": -8.12, "Mo": -6.59}, "in_equilibrium_with": ["O₂ gas at 1000 K and 1 bar", "solid Sr₂Nb₂O₇ from the Materials Project"]}, "unpaired_electrons": {"+1": null, "0": 1, "-1": 0}, "capture_of_a_carrier": {"charge_before": 0, "captures": "electron", "zero_phonon_line_eV": 3.52, "relaxation_energy_eV": 1.06, "mean_phonon_energy_meV": 58, "huang_rhys_factor": 18.2, "classical_barrier_to_nonradiative_capture_eV": 1.43, "emission_peak_if_radiative_eV": 2.46, "emission_width_at_300_K_eV": 0.65}}, "ground_state": {"method": "r²SCAN", "program": "our DFT code", "energy_above_hull_meV_per_atom": 0, "magnetic_order": "none"}, "notes_on_the_results": {"notes": ["Aligned by the mean electrostatic potential, HSE06's valence-band top lies 0.71 eV below r²SCAN's, and its conduction-band bottom 0.38 eV above r²SCAN's, whose gap is 4.15 eV with the supercell's settings. Unless it is said below, a deep level stays put while those edges move, so its depth changes by that edge's shift.", "The formation energies and levels are from single points in our DFT code with r²SCAN, at the same k-point, on the structures that VASP relaxed: the perfect cell's and the defect's at charges of +3, +2, +1, 0 and −1, and also as the trapped hole distorts it. The elements' energies are our DFT code's too, as the chemical potentials are. The structures, the spins, the orbitals that decide which states count and the relaxation that follows a capture are VASP's. So are r²SCAN's own gap and band edges above, and the energy by which the perfect crystal traps a carrier, which therefore compares only roughly with the energies here.", "The level (+1/0) isn't settled, since if the localised hole comes out too deep, it comes out too near the valence band. At the level (0/−1) the hole is localised on a single O (one with 1 Nb and 2 Sr neighbours). Its energy is taken from the orbital that it empties, in the distorted cell with that orbital filled, since r²SCAN would spread it out, and moves with the valence-band top from r²SCAN to HSE06.", "At a charge of −1, it has 4 O at 1.88 Å, where Mo had 4 O at 1.77 Å. At a charge of +1, it has 5 O at 1.83 to 2.22 Å, where Mo had 4 O at 1.77 Å, and lies 0.6 Å off the site, and one O atom has moved 1.0 Å off its site. At a charge of +2, with one unpaired electron and 75% of the atoms' spin on two O, it has 4 O at 1.80 to 2.12 Å, where Mo had 4 O at 1.77 Å, and lies 0.6 Å off the site, and one O atom has moved 1.3 Å off its site. At a charge of 0 the defect has the localised hole. 71% of its orbital is on one O, with 10% on another O nearby. The first O's bond to Nb, of 1.88 Å, lengthens by 0.12 Å, and its 2 bonds to Sr, of 2.50 Å, lengthen by 0.10 Å.", "At a charge of 0 the defect can capture an electron from the conduction-band bottom, which frees 3.52 eV. The atoms then move, by 2.7 amu^½ Å in mass-weighted distance, and give 1.06 eV to phonons, so the emission peaks at 2.46 eV. Of that relaxation, 0.41 eV is the correction for the cell's size, mostly for the ions' polarisation beyond it. The motion and its forces are only those within the cell. By the forces that set off that motion, the phonons' mean energy is 58 meV, and so the Huang–Rhys factor is 18. That makes the band 0.59 eV wide at half its height in the cold, and 0.65 eV at 300 K. The two states' parabolas cross 1.4 eV up, which is the classical barrier to capture without light. Any error in HSE06's gap passes into these energies. Stiff modes rule the phonons' mean energy, so the Huang–Rhys factor is a lower bound. The electron is taken from its band's edge, though by this method it first traps itself in this crystal, by 0.76 eV, which would lower the zero-phonon line by as much. In our tests in GaN, this method's emission peaks were 0.15 to 0.9 eV too low.", "At a charge of +2 the last hole lies on the host, is repelled by the defect, and is bound by less than the valence-band top moves from r²SCAN to HSE06, so that charge isn't counted. By this method a hole also traps itself in the perfect crystal, by 0.53 eV, so no more than the rest of its depth binds it to the defect. Whether a charge more positive than +1 is stable isn't known, since that turns on an energy that this method can't give.", "O₂ is taken as no richer than at 1000 K and 1 bar, and all else is at 0 K. With the Fermi level less than 1.75 eV below the conduction-band bottom its energy is below zero, so it would form until it had pushed the Fermi level back.", "With two or more holes, this defect may have a lower structure than the search found, since two O atoms can then bond, and not every pair was tried. So the values that this is likeliest to change aren't given, and the others are for the structures that were found.", "The remaining notes are on the crystal's structure and ground state.", "Learned potentials relaxed some other structures of this formula and put them higher, and DFT didn't calculate them, so one may still be lower."]}, "run_times": {"this_property": ["Our DFT code, r²SCAN single point, 8 runs: from 3 s (12 atoms, 75 k-points) to 59 s (60 atoms, 1 k-point, spin-polarised) on 4 vCPUs, summing to 3.0 min.", "Our DFT code, HSE06 single point with band energies (12 atoms, 32 k-points, bands at 1 k-point): 15 s on 16 vCPUs (AMD EPYC).", "Our DFT code, r²SCAN single point with band energies, 2 runs (12 atoms, 128 k-points): 7 s (bands at 15 k-points) and 11 s (bands at 4 k-points) on 4 vCPUs.", "Our DFT code, r²SCAN DFPT Γ-point phonons, permittivity and Born charges with their ground state (12 atoms, 75 k-points, 75-point k-mesh for the density and further k-points of its own for the field's response): 11 s on 16 vCPUs (AMD EPYC).", "pydefect, finite-size charge corrections, 23 runs: 2 to 3 s each on 4 vCPUs, summing to 47 s.", "Its runs, timed or not, include those on the perfect crystal, and any on an element, but not those behind its hull of competing phases."]}}